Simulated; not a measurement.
{"formula": "Sc3Hf2In3", "space_group": "Immm", "property": "electric field gradients and quadrupole couplings", "method": {"name": "r²SCAN", "program": "dft", "known_error": "These runs use the DFT code's usual PAW data, as the ground state did."}, "notes": ["The gradients are for atoms at rest. Vzz is the tensor's principal value of largest size. A coupling is the size of eQVzz/h, for the isotope's tabulated quadrupole moment Q (Stone, IAEA, INDC(NDS)-0833, 2021). A site's number counts its element's sites in the structure's order.", "Spin–orbit coupling is left out, which can move the gradients at and beside Hf and In. In our tests it moved some heavy elements' by next to nothing, and Bi's in Bi₂Se₃ by over half.", "The gradients are those of the magnetic state, whose order, uneven filling of the orbitals or slight distortion can give a site a gradient or an asymmetry that the structure's symmetry forbids. Where it makes a site's atoms differ, the largest is given. An NQR line leaves out the hyperfine field of that order, which would split it."], "caution": "Some of these results are doubtful; see the notes after them.", "values": {"sites": {"Sc1": {"Vzz_1e21_V_per_m2": -0.09, "asymmetry": 0.7, "isotope": "45Sc", "quadrupole_coupling_size_MHz": 0.497, "highest_NQR_line_MHz": 0.101}, "Sc2": {"Vzz_1e21_V_per_m2": -1.36, "asymmetry": 0.86, "isotope": "45Sc", "quadrupole_coupling_size_MHz": 7.21, "highest_NQR_line_MHz": 1.42}, "Hf": {"Vzz_1e21_V_per_m2": -13.7, "asymmetry": 0.81, "isotope": "177Hf", "quadrupole_coupling_size_MHz": 1119, "highest_NQR_line_MHz": 223}, "In1": {"Vzz_1e21_V_per_m2": -3.29, "asymmetry": 0.79, "Vzz_axis": "along b", "isotope": "115In", "quadrupole_coupling_size_MHz": 61.5, "highest_NQR_line_MHz": 9.71}, "In2": {"Vzz_1e21_V_per_m2": 3.25, "asymmetry": 0.76, "Vzz_axis": "along a", "isotope": "115In", "quadrupole_coupling_size_MHz": 60.7, "highest_NQR_line_MHz": 9.64}}}, "structure": {"cell": {"a": 3.491, "b": 4.995, "c": 20.549}, "sites": [["Sc", "2a", 0, 0, 0], ["Sc", "4j", 0.5, 0, 0.3742], ["Hf", "4i", 0, 0, 0.2483], ["In", "2c", 0.5, 0.5, 0], ["In", "4j", 0.5, 0, 0.128]], "relaxed_in": "r²SCAN", "starting_structure": "a calculated one from the Alexandria database"}, "ground_state": {"method": "r²SCAN", "program": "dft", "energy_above_hull_meV_per_atom": 62, "magnetic_order": "antiferromagnetic"}, "notes_on_the_results": {"notes": ["By Löwdin's projections in the DFT code, In1's p orbital along the axis of Vzz holds 0.89 electrons, and the two across it 0.85 each on average; In2's p orbital along the axis of Vzz holds 0.81 electrons, and the two across it 0.91 each on average. These counts move charge from anions to cations, so they compare only between sites with like neighbours, and to about 0.03 electron. In our tests an imbalance of under 0.2 electron followed the gradient poorly.", "At Sc1, Sc2 and Hf, a coarser mesh of k-points may change the gradient by up to a quarter, or by 0.04 × 10²¹ V/m² where it is small.", "Where the asymmetry is near 1, Vzz's sign and axis say little.", "The remaining notes are on the crystal's structure and ground state.", "Only some starts reach its moments, and DFT often gives such a metal moments that the real one lacks, so this one's may not be real."]}, "run_times": {"this_property": ["r²SCAN single point with electric field gradients (16 atoms, 588 k-points, spin-polarised): 3.4 min on 16 vCPUs (Intel Xeon).", "r²SCAN single point with electric field gradients on a coarser k-mesh as a check (16 atoms, 240 k-points, spin-polarised): 55 s on 16 vCPUs (Intel Xeon).", "r²SCAN single point, 2 runs (16 atoms, 400 k-points, spin-polarised): 3.8 to 4.9 min each on 16 vCPUs (Intel Xeon).", "Together these used 3.5 vCPU-hours."]}}